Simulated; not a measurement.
{"formula": "Sr2Cu2ZnO2S2", "space_group": "I4/mmm", "property": "effective masses", "method": {"name": "r²SCAN without spin–orbit coupling or phonons, as the bare bands' conductivity masses, averaged over each edge's carriers at 300 K", "program": "The DFT code and BoltzTraP2 26.3.1"}, "notes": ["A carrier's mass is the harmonic mean over directions.", "The distance to the next band is the least at one k-point, among the states within 0.1 eV of the edge.", "Values are capped at 50 mₑ. A heavier mass is only rough, and the interpolation's noise can make it far too light.", "Coordinates of k are in the reciprocal axes of the conventional cell.", "The remaining notes are on the crystal's structure and ground state.", "r²SCAN puts Cu's and Ag's filled d levels too high, so such a compound's gap is typically 0.6 to 1.1 eV too narrow, and can close."], "caution": "Some of these results are doubtful; see the notes after them.", "structure": {"cell": {"a": 3.99, "c": 17.774}, "sites": [["Sr", "4e", 0, 0, 0.4082], ["Cu", "4d", 0, 0.5, 0.25], ["Zn", "2a", 0, 0, 0], ["O", "4c", 0, 0.5, 0], ["S", "4e", 0, 0, 0.1737]], "relaxed_in": "r²SCAN", "starting_structure": "a calculated one from the Materials Project"}, "values": {"electron_mass_mₑ": 0.24, "electron_masses_by_direction_mₑ": {"in the ab plane": 0.25, "along c": 0.23}, "electron_density_of_states_mass_mₑ": 0.23, "effective_density_of_conduction_states_at_300_K_per_cm3": 2.8e+18, "conduction_bottom_at": "Γ", "distance_to_the_next_conduction_band_eV": 1.17, "hole_mass_mₑ": 0.73, "hole_masses_by_direction_mₑ": {"in the ab plane": 0.48, "along c": "over 50"}, "hole_density_of_states_mass_mₑ": 1.8, "effective_density_of_valence_states_at_300_K_per_cm3": 5.8e+19, "valence_top_at": "zone-boundary point k = (0.5, 0.5, 0.5)", "distance_to_the_next_valence_band_eV": 1.22}, "ground_state": {"method": "r²SCAN", "program": "dft", "energy_above_hull_meV_per_atom": 76, "magnetic_order": "none"}, "notes_on_the_results": {"notes": ["Holes, whose edge lies at the zone-boundary point k = (0.5, 0.5, 0.5): 0.48 mₑ in the ab plane and over 100000 along c, with a harmonic mean of 0.73. Their density-of-states mass, with all bands and valleys, is 1.76 mₑ. At the edge's own wavevector, the next band lies 1.35 eV lower. Among the states within 0.1 eV of the edge, that vertical distance falls to about 1.22 eV.", "The gap of these bands, 1.28 eV, is well under HSE06's with spin–orbit coupling, 2.28, so a light band's mass is probably too light."], "on_the_method": {"known_error": "These bands' gap is far from HSE06's, which our tests don't cover, and a light band's mass can then be off by a factor of two or more."}}, "run_times": {"this_property": ["r²SCAN single point with band energies, 5 runs (9 atoms, 64 k-points): from 2 s (bands at 1 k-point) to 23 s (bands at 118 k-points) on 4 vCPUs, summing to 63 s.", "r²SCAN single point with band energies, 2 runs (9 atoms, 64 k-points, bands at 320 k-points): 7 to 9 s each on 16 vCPUs (AMD EPYC).", "BoltzTraP2, band interpolation and Boltzmann transport (9 atoms, 3 bands, 338 irreducible k-points): 17 s on 4 vCPUs (AMD EPYC).", "Together these used 9.6 vCPU-minutes."]}}